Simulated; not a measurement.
{"formula": "Sc12FeIn3", "space_group": "Cmmm", "property": "electric field gradients and quadrupole couplings", "method": {"name": "r²SCAN", "program": "dft", "known_error": "In our tests on 74 crystals, none a known magnet or with a U, 83 quadrupole couplings lay typically 10% from the measured ones, but small ones can be far off, and in four salts with nearly degenerate d orbitals Fe's Mössbauer splittings were mostly 1.6 to 3 times too large."}, "notes": ["The gradients are for atoms at rest. Vzz is the tensor's principal value of largest size. A coupling is the size of eQVzz/h, for the isotope's tabulated quadrupole moment Q (Stone, IAEA, INDC(NDS)-0833, 2021). A site's number counts its element's sites in the structure's order.", "Spin–orbit coupling is left out, which can move the gradients at and beside In. In our tests it moved some heavy elements' by next to nothing, and Bi's in Bi₂Se₃ by over half.", "The gradients are those of the magnetic state, whose order, uneven filling of the orbitals or slight distortion can give a site a gradient or an asymmetry that the structure's symmetry forbids. Where it makes a site's atoms differ, the largest is given. An NQR line leaves out the hyperfine field of that order, which would split it.", "The remaining notes are on the crystal's structure and ground state.", "r²SCAN puts the magnetic metals Cr, Fe and Co too low in energy beside many of their compounds, so one that has been made can seem unstable, most of all where that element is among its competing phases.", "r²SCAN can give a metal moments that are too large, or that the real one lacks, and can choose the wrong order."], "structure": {"cell": {"a": 9.012, "b": 35.461, "c": 4.521}, "sites": [["Sc", "4e", 0.25, 0.25, 0], ["Sc", "4g", 0.23, 0, 0], ["Sc", "4i", 0, 0.0603, 0], ["Sc", "4i", 0, 0.186, 0], ["Sc", "4i", 0, 0.3138, 0], ["Sc", "4i", 0, 0.4457, 0], ["Sc", "8p", 0.2457, 0.3767, 0], ["Sc", "8q", 0.2475, 0.4428, 0.5], ["Sc", "8q", 0.25, 0.186, 0.5], ["Fe", "2c", 0.5, 0, 0.5], ["Fe", "2d", 0, 0, 0.5], ["In", "4j", 0, 0.1224, 0.5], ["In", "4j", 0, 0.2499, 0.5], ["In", "4j", 0, 0.3786, 0.5]], "relaxed_in": "r²SCAN", "starting_structure": "a calculated one from the Alexandria database"}, "values": {"sites": {"Sc1": {"Vzz_1e21_V_per_m2": -1.38, "asymmetry": 0.03, "isotope": "45Sc", "quadrupole_coupling_size_MHz": 7.35, "highest_NQR_line_MHz": 1.57}, "Sc2": {"Vzz_1e21_V_per_m2": 1.91, "asymmetry": 0.03, "isotope": "45Sc", "quadrupole_coupling_size_MHz": 10.2, "highest_NQR_line_MHz": 2.18}, "Sc3": {"Vzz_1e21_V_per_m2": -0.69, "asymmetry": 0.78, "isotope": "45Sc", "quadrupole_coupling_size_MHz": 3.65, "highest_NQR_line_MHz": 0.731}, "Sc4": {"Vzz_1e21_V_per_m2": -1.59, "asymmetry": 0.1, "isotope": "45Sc", "quadrupole_coupling_size_MHz": 8.48, "highest_NQR_line_MHz": 1.81}, "Sc5": {"Vzz_1e21_V_per_m2": -1.9, "asymmetry": 0.11, "isotope": "45Sc", "quadrupole_coupling_size_MHz": 10.1, "highest_NQR_line_MHz": 2.16}, "Sc6": {"Vzz_1e21_V_per_m2": 1.12, "asymmetry": 0.35, "isotope": "45Sc", "quadrupole_coupling_size_MHz": 5.96, "highest_NQR_line_MHz": 1.26}, "Sc7": {"Vzz_1e21_V_per_m2": -1.38, "asymmetry": 0.13, "isotope": "45Sc", "quadrupole_coupling_size_MHz": 7.33, "highest_NQR_line_MHz": 1.57}, "Sc8": {"Vzz_1e21_V_per_m2": 0.78, "asymmetry": 0.7, "isotope": "45Sc", "quadrupole_coupling_size_MHz": 4.16, "highest_NQR_line_MHz": 0.845}, "Sc9": {"Vzz_1e21_V_per_m2": -1.74, "asymmetry": 0.14, "isotope": "45Sc", "quadrupole_coupling_size_MHz": 9.23, "highest_NQR_line_MHz": 1.97}, "Fe1": {"Vzz_1e21_V_per_m2": -3.01, "asymmetry": 0.3}, "Fe2": {"Vzz_1e21_V_per_m2": -0.59, "asymmetry": 0.78}, "In1": {"Vzz_1e21_V_per_m2": -1.1, "asymmetry": 0.54, "Vzz_axis": "along c", "isotope": "115In", "quadrupole_coupling_size_MHz": 20.6, "highest_NQR_line_MHz": 3.35}, "In2": {"Vzz_1e21_V_per_m2": 0.25, "asymmetry": 0.05, "Vzz_axis": "along b", "isotope": "115In", "quadrupole_coupling_size_MHz": 4.7, "highest_NQR_line_MHz": 0.783}, "In3": {"Vzz_1e21_V_per_m2": 2.68, "asymmetry": 0.36, "Vzz_axis": "along b", "isotope": "115In", "quadrupole_coupling_size_MHz": 50.0, "highest_NQR_line_MHz": 8.25}}}, "ground_state": {"method": "r²SCAN", "program": "dft", "energy_above_hull_meV_per_atom": 67, "magnetic_order": "ferrimagnetic"}, "notes_on_the_results": {"notes": ["By Löwdin's projections, In1's p orbital along the axis of Vzz holds 1.03 electrons, and the two across it 1.02 each on average; In2's p orbital along the axis of Vzz holds 1.02 electrons, and the two across it 1.02 each on average; In3's p orbital along the axis of Vzz holds 1.02 electrons, and the two across it 1.03 each on average. These counts move charge from anions to cations, so they compare only between sites with like neighbours, and to about 0.03 electron. In our tests an imbalance of under 0.2 electron followed the gradient poorly.", "At Sc1, Sc2, Sc3, Sc4, Sc5, Sc6, Sc7, Sc8, Sc9, Fe1 and Fe2, a coarser mesh of k-points may change the gradient by up to a quarter, or by 0.04 × 10²¹ V/m² where it is small.", "The remaining notes are on the crystal's structure and ground state.", "The crystal's relaxation began in space group P4/mmm with 16 atoms in the primitive cell, and didn't keep that symmetry."]}, "run_times": {"this_property": ["r²SCAN single point with electric field gradients, 2 runs (32 atoms, spin-polarised): 3.2 min (80 k-points) and 4.1 min (128 k-points) on 16 vCPUs (Intel Xeon).", "r²SCAN single point (32 atoms, 288 k-points, spin-polarised): 11 min on 16 vCPUs (Intel Xeon).", "Together these used 4.8 vCPU-hours."]}}